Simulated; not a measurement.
{"fragment": "CH3NCH", "formula": "C2H4N", "face": "CoSi(100)", "about": "Part of a network of reactions for the thermal atomic layer deposition of CoSi on itself. The slab was cut from the crystal at rev-vdW-DF2's lattice (a = 4.419 Å), and is 7.5 Å thick, with its lowest 50% of atoms held and Co and Si outermost. In rev-vdW-DF2 it had the lowest surface energy, by only 1 to 3%, of 29 endings of 6 low-index faces that aren't polar, each in its smallest cell, at chemical potentials midway between those of the film's equilibria with its two neighbouring solids. In rev-vdW-DF2's tests of this slab with Cl, CO and an adatom, a finer k-mesh than the energies' moved an energy of adsorption by up to 0.008 eV (0.5%), a wider cell (where the site was the same) by 0.005 eV (0.3%), and more held layers by 0.01 eV (0.7%), where the percentages are of those energies' mean size. The clean slab has no moment in rev-vdW-DF2, but r²SCAN+rVV10 has a magnetic state that is 20 meV an atom lower, which isn't used.", "method": "Plane-wave PAW DFT. rev-vdW-DF2 made the structures and vibrations, from starts that learned potentials proposed, and r²SCAN+rVV10, optB88-vdW and RPBE are single points on those structures. optB88-vdW is close kin to rev-vdW-DF2, so their agreement shows little, and RPBE has no dispersion, so it binds large fragments too weakly. A star marks what is adsorbed. Each fragment is alone in its cell on a clean face, where a film that grows is crowded and rough. Energies are electronic, with no zero-point energy unless they say so. The slab is Co48Si48, with its lowest 48 atoms held, in a cell of 1.17 nm² by 25 Å, with a dipole correction. Its k-mesh is 2×2 shifted for structures and 3×3 for energies, which are extrapolated from a Gaussian smearing of 0.2 eV. Each energy had a search for lower electronic states. rev-vdW-DF2's also tested for a magnet, and the other methods have spin only where it found one. Free molecules and solids were relaxed in rev-vdW-DF2 too, in cells and meshes of their own, and each method has one cutoff for them and the slab. Atoms count as bonded within 1.22 times the sum of their covalent radii plus 0.1 Å, and hollows of different stacking aren't told apart. Wavenumbers are with the slab held still, so by the reduced mass the stretch of a bond to one of its atoms is too low, by up to about half where that atom is much the lighter.", "search": "The learned potential PET-MAD relaxed 112 starts, which were made by docking it at random sites. It then tried 64 changes to the lowest. Another learned potential relaxed 144 more starts. DFT relaxed 5 of the proposed structures.", "known_errors": ["Against 9 binding energies of H, O and small molecules on Ru, Rh and Ir, derived from measurements, the mean absolute error was 0.33 eV (29% of the mean size) in rev-vdW-DF2, 0.49 (43%) in r²SCAN+rVV10, 0.33 (29%) in optB88-vdW and 0.29 (25%) in RPBE. In rev-vdW-DF2, all of them were too strong. RPBE's error is mostly that of NH₃ and two alkanes, which it binds too weakly or not at all. In rev-vdW-DF2, 7 differences between them of over 0.2 eV (0.61 on average) were 25% off, and 100% had the right sign. So rev-vdW-DF2 missed our pass mark (0.2 eV and 25%, with differences under 50% off and 85% right in sign). Trends between faces are barely tested. No measured case had a halogen, a precursor or a large ligand, or was on Mo or a compound.", "A random 75 early fragments were searched again, about three times as hard and from another seed. In rev-vdW-DF2 that found a state over 0.1 eV lower (3% of a mean formation energy) in 6 of them, by at most 0.8 eV. The larger ones among them had had about 50 to 65 starts on PET-MAD, where later ones have 112."], "formation_energy_eV": {"reaction": "2 CH4(g) + NH3(g) → CH3NCH* + 3.5 H2(g)", "rev-vdW-DF2": 1.78, "r²SCAN+rVV10": 2.03, "optB88-vdW": 1.72, "RPBE": 2.7, "range": "0.98 eV, 48% of their mean size (0.31 eV without RPBE)", "signs": "agree"}, "in_rev-vdW-DF2": {"bonded": "C to 1 Co; N to 1 Si", "bonds_to_the_slab_Å": {"C1–Co(s)": [1.86], "N3–Si(s)": [1.84]}, "own_bonds_Å": {"C1–H2": 1.11, "C1–N3": 1.32, "N3–C4": 1.45, "C4–H5": 1.1, "C4–H6": 1.1, "C4–H7": 1.1}, "bader_charge_e": -0.62, "bader_charges_e": {"C1": 0.37, "H2": 0.03, "N3": -1.44, "C4": 0.34, "H5": 0.03, "H6": 0.03, "H7": 0.02}, "work_function_eV": {"clean": 4.79, "with_it": 4.16}, "d_band_centre_of_the_bonded_atoms_when_clean_eV": -1.05, "largest_move_of_a_slab_atom_Å": 0.17, "poses_and_their_eV_above_it_on_the_structures_mesh": [["C to 1 Co; N to 1 Si", 0.0], ["C to 1 Co; N to 1 Si", 0.16], ["C to 2 Co; N to 1 Co and 1 Si", 0.2], ["C to 1 Si; N to 1 Co", 0.26], ["C to 1 Co and 1 Si; N to 1 Co", 0.42]], "structure_Å": "C1 0.00 0.00 1.76; H2 0.47 -0.32 2.71; N3 -1.19 0.56 1.86; C4 -1.96 0.79 3.08; H5 -2.18 1.87 3.17; H6 -2.91 0.24 3.02; H7 -1.38 0.45 3.95; Co(s) 0.71 -0.21 0.05; Si(s) -1.54 0.94 0.09"}, "run_times": ["a search for a fragment's poses with the learned potential PET-MAD (103 atoms): 579 s on 16 vCPUs (AMD EPYC).", "relaxations with a learned potential, and not DFT (103 atoms): 20 s on one shared H100.", "rev-vdW-DF2 relaxation of a slab, 6 runs (96 to 103 atoms): 26 to 198 s each on 16 vCPUs (AMD EPYC).", "rev-vdW-DF2 single point on a slab, with a search for lower electronic states, 3 runs (96 to 103 atoms): 18 to 670 s each on 16 vCPUs (AMD EPYC).", "r²SCAN+rVV10 single point on a slab, with a search for lower electronic states, 2 runs (96 to 103 atoms): 173 to 221 s each on 16 vCPUs (AMD EPYC).", "optB88-vdW single point on a slab, with a search for lower electronic states, 2 runs (96 to 103 atoms): 42 to 71 s each on 16 vCPUs (AMD EPYC).", "RPBE single point on a slab, with a search for lower electronic states, 2 runs (96 to 103 atoms): 36 to 85 s each on 16 vCPUs (AMD EPYC).", "rev-vdW-DF2 force constants of an adsorbate by finite differences in the DFT code, 2 runs (103 atoms): 434 to 584 s each on 16 vCPUs (AMD EPYC)."]}